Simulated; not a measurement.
{"formula": "CaSe", "space_group": "Fm-3m", "property": "the optical frequencies, with the atoms that move in each", "method": {"name": "lattice dynamics at Γ, starting from the crystal as relaxed in optB86b-vdW", "program": "VASP 6.6.1", "run_in": "optB86b-vdW", "as_run": ["VASP calculated the vibrations at Γ from displacements in optB86b-vdW, for the relaxed crystal."], "in_general": "The harmonic frequencies at the zone centre of the primitive cell are calculated in the ground state's own method and magnetic order, for a metal or an insulator. They leave out the longitudinal shift, anharmonicity and the rest of the zone, so they can't show that a crystal is stable. Against 15 or more crystals' measurements, r²SCAN's and HSE06's highest frequency was typically 2 or 3% off, more if soft. Our DFT code gives the force constants, or VASP the forces on displaced atoms, from which our own scripts take them. The scripts impose the crystal's symmetry and the acoustic sum rule, and find the modes."}, "notes": ["VASP calculated the vibrations at Γ from displacements in optB86b-vdW, for the relaxed crystal."], "structure": {"cell": {"a": 5.899}, "sites": [["Ca", "4a", 0, 0, 0], ["Se", "4b", 0.5, 0.5, 0.5]], "relaxed_in": "optB86b-vdW", "starting_structure": "a measured one from the Crystallography Open Database"}, "values": {"lowest_optical_vibration_at_Γ_in_cm⁻¹": 183, "highest_vibration_at_Γ_without_the_longitudinal_shift_in_cm⁻¹": 183}, "notes_on_the_results": {"notes": ["Optical vibrations at Γ in cm⁻¹: 183 (×3). Its kinetic energy is 66% Ca and 34% Se. In a polar crystal these are the transverse frequencies.", "Each element's frequency in cm⁻¹, if one of its atoms moved in every primitive cell, all in step, with the other atoms held, as a root mean square over sites and directions: Ca 149 and Se 106. The root mean square of all the frequencies at Γ, with the three acoustic ones as zero, is 129 cm⁻¹."]}, "run_times": {"this_calculation": ["VASP, optB86b-vdW forces in one displaced cell for Γ phonons, 2 runs (2 atoms, 7×7×7 k-mesh): 30 to 35 s each on 16 vCPUs (AMD EPYC)."]}}